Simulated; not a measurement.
{"material": "amorphous Hf₆₉Sr₃₁ oxide", "nominal_atomic_percent": {"Hf": 25.65, "O": 62.83, "Sr": 11.52}, "how_its_cells_were_made": "The learned potential PET-MAD-S 1.6 cooled 6 melts of about 101 atoms (starting temperature 4400 to 4500 K) at 97 to 99 K/ps, with its pressure corrected to DFT's, to 45% of their starting temperature, and then to 300 K in a few ps. VASP, in r²SCAN+rVV10 without spin, then relaxed each glass's atoms and volume at 0 K. Springs kept the hot anions from pairing. So fast a quench leaves more disorder than a real glass has, and the composition may really crystallise or unmix.", "cells": 6, "density": {"method": "The volume that VASP's r²SCAN+rVV10 gave after the learned potential's quench.", "known_error": "It was 4% from the measured density (root mean square) in 45 oxide glasses and dense films.", "g_per_cm3": 7.64}, "thermal_conductivity": {"method": "Calculated by the harmonic theory of Allen and Feldman, in r²SCAN+rVV10 without spin, by our plane-wave PAW DFT code. That relaxed each cell's atoms again at its volume, to 0.003 eV/Å, and found its force constants by perturbation theory, at 500 eV and Γ. They were interpolated to 4×4×4 wavevectors, with the long-ranged forces of the Born charges. A mode's diffusivity sums its couplings to the others by the heat flux, and we gave that sum's delta function a Gaussian's standard deviation of 0.95 to 0.99 meV, which is four spacings of the lower half of the modes. The modes have Bose–Einstein statistics, and the structure is frozen at every temperature. Anharmonicity, the long free paths of sound waves, any electrons' heat and a film's interfaces are left out.", "known_error": "It usually reads low, and it failed its check on films. For about 55 bulk oxide glasses at room temperature, it gave a median 0.8 of the measured value, and 0.65 to 1.1 for eight in ten. About a quarter of those were measured as diffusivities, which we multiplied by our own heat capacities. For 19 oxide and nitride films the median was 0.8 too, but that range was 0.5 to 1.6, and it predicted the changes between one laboratory's films no better than assuming none. In–Zn and In–Ga–Zn oxides read 0.45 to 0.75, and no oxide of Hf or Zr could be checked. Other temperatures are nearly unchecked, and the cold values can be much lower still, as Si₃N₄'s was at 100 K.", "numerical_tests": "In tests on three to fourteen oxide cells each, other k-points, a higher cutoff or HSE06 moved the value at 300 K by under 2%. Twice the atoms moved Al₂O₃'s by 2%, and SiO₂'s by −1 ± 8%. VASP's force constants, with our own sum, agreed within 3% in two cells.", "cautions": ["Some of these results are doubtful; see the notes after them."], "at_300_k_w_per_m_k": 0.692, "its_standard_error_over_the_cells": 0.01, "by_cell_at_300_k_w_per_m_k": {"1": 0.704, "2": 0.698, "3": 0.662, "4": 0.661, "5": 0.725, "6": 0.701}, "thermal_diffusivity_at_300_k_mm2_per_s": 0.304, "by_temperature_w_per_m_k": {"100 K": 0.377, "150 K": 0.498, "200 K": 0.586, "250 K": 0.648, "300 K": 0.692, "400 K": 0.746, "500 K": 0.775, "600 K": 0.793}, "notes_on_the_results": {"cautions": ["In cell 2, some interpolated modes away from Γ are imaginary, and are left out."]}}, "minimum_thermal_conductivity": {"method": "Cahill and Pohl's formula, for comparison, with the speeds of sound from Voigt's averages of VASP's r²SCAN+rVV10 elastic constants. For those a learned potential proposed how the ions follow a strain.", "known_error": "For about 75 oxides and nitrides, the value at 300 K was a median 1.0 times the measured one, and 0.7 to 1.6 for eight in ten. Such cells' Young's moduli average about a fifth under the measured ones, so the speeds are probably a tenth low.", "longitudinal_and_transverse_speeds_km_per_s": [4.31, 2.29], "at_300_k_w_per_m_k": 0.78, "at_high_temperature_w_per_m_k": 0.84}, "thermodynamics": {"method": "Our harmonic sums over the same r²SCAN+rVV10 modes of our DFT code, at constant volume.", "known_error": "They weren't checked against measurements. They leave out anharmonicity, expansion, the glass transition and the configurational entropy.", "heat_capacity_j_per_g_k": {"100 K": 0.138, "150 K": 0.197, "200 K": 0.242, "250 K": 0.274, "300 K": 0.298, "400 K": 0.327, "500 K": 0.343, "600 K": 0.353}, "vibrational_entropy_at_300_k_j_per_k_and_mole_of_atoms": 22.6, "zero_point_energy_mev_per_atom": 61.7}, "vibrations": {"method": "Our sums over the same harmonic r²SCAN+rVV10 modes and Allen–Feldman diffusivities of our DFT code, with the cells pooled. A participation ratio is 1 where all atoms share a mode's energy equally.", "known_error": "They weren't checked against measurements. In four cells of various glasses, VASP's wavenumbers agreed within about 5 cm⁻¹ (root mean square). So small a cell describes the lowest band poorly, and overstates a localised mode's participation ratio.", "columns": ["per cent of the modes", "their mean diffusivity in mm²/s", "per cent of the conductivity at 300 K", "their mean participation ratio at Γ", "per cent of the infrared intensity at Γ, by the Born charges of every cell"], "by_wavenumber_per_cm": {"0 to 50": [2.7, 0.669, 7.6, 0.16, 0.2], "50 to 100": [10.0, 0.429, 17.8, 0.26, 1.0], "100 to 150": [12.0, 0.355, 17.3, 0.29, 1.9], "150 to 200": [10.3, 0.295, 12.0, 0.32, 3.4], "200 to 250": [8.4, 0.212, 6.8, 0.35, 5.3], "250 to 300": [6.6, 0.226, 5.4, 0.31, 9.6], "300 to 350": [6.7, 0.271, 6.3, 0.3, 17.0], "350 to 400": [6.7, 0.279, 6.0, 0.29, 14.2], "400 to 450": [6.6, 0.277, 5.5, 0.29, 11.9], "450 to 500": [6.3, 0.251, 4.4, 0.26, 8.3], "500 to 550": [5.9, 0.255, 3.8, 0.24, 9.9], "550 to 600": [5.2, 0.251, 3.0, 0.24, 7.3], "600 to 650": [3.6, 0.219, 1.7, 0.22, 4.5], "650 to 700": [2.9, 0.25, 1.3, 0.22, 1.8], "700 to 750": [2.8, 0.204, 1.0, 0.18, 1.8], "750 to 800": [2.2, 0.107, 0.4, 0.12, 1.3], "800 to 850": [0.9, 0.036, 0.0, 0.05, 0.5], "850 to 900": [0.1, 0.009, 0.0, 0.03, 0.0]}}, "dielectric_response": {"method": "Perturbation theory in r²SCAN+rVV10 by our DFT code, on a shifted 2×2×2 mesh, with the ions' part from the harmonic modes at Γ. One soft mode can dominate that part in a cell, so these are medians over every cell.", "known_error": "These weren't themselves checked against measurements. In 356 oxide cells both constants were a median 2% above those of a method in VASP, whose static constant erred by about 25% against measured oxides. That one was 1.6 to 1.8 times too high for five of nine films with much La or Zr, and only 0.4 to 0.6 of the four highest measured constants, those of Nb₂O₅, SrTa₂O₆, LaLuO₃ and a bismuth borate.", "electronic_dielectric_constant": 3.83, "static_dielectric_constant": 17.3, "mean_born_charges_e": {"Hf": 4.67, "O": -2.38, "Sr": 2.57}}, "run_times": ["r²SCAN+rVV10 relaxation, perturbation theory with a field and Allen–Feldman sums in our DFT code, 6 runs (100 to 102 atoms): 875 to 1,811 s each on 16 vCPUs (AMD EPYC, Intel Xeon)."]}